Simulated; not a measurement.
{"formula": "NbPdPt", "space_group": "Cmcm", "property": "Bader charges", "method": {"name": "r²SCAN, with Bader's analysis of the density", "program": "our DFT code", "known_error": "In our tests on over 100 crystals, our DFT code's and VASP's mean charges of an element differed by 0.01 e in the median, and by about 0.3 e at most, in perchlorates, where our DFT code's match a calculation with all the electrons."}, "notes": ["A Bader charge is not an oxidation state: in a salt it's usually smaller, and in an alloy it also counts how the atoms share the space.", "Our own script averages the atoms' charges, and gives any maximum of the density on a bond between two like atoms of a non-metal or metalloid to those atoms.", "Electrons between the atoms, as in an electride, count as an atom's unless the density has a maximum there.", "The values leave out spin–orbit coupling."], "structure": {"cell": {"a": 2.801, "b": 14.705, "c": 4.56}, "sites": [["Nb", "4c", 0, 0.1119, 0.25], ["Pd", "4c", 0, 0.7769, 0.25], ["Pt", "4c", 0, 0.4455, 0.25]], "relaxed_in": "r²SCAN", "starting_structure": "a calculated one from the Open Quantum Materials Database"}, "values": {"mean_charges_e": {"Nb": 1.36, "Pd": -0.43, "Pt": -0.93}, "mean_basin_volumes_Å3": {"Nb": 12.8, "Pd": 16.0, "Pt": 18.2}}, "ground_state": {"method": "r²SCAN", "program": "our DFT code", "energy_above_hull_meV_per_atom": 0, "magnetic_order": "none"}, "run_times": {"this_property": ["Our DFT code, r²SCAN single point with Bader charges (6 atoms, 972 k-points): 25 s on 4 vCPUs (AMD EPYC)."]}}